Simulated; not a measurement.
{"formula": "SrGd2O4", "space_group": "Pnma", "property": "core-level shift in X-ray photoemission", "of": {"line": "O 1s", "reference": "IrO₂, in space group 136"}, "method": {"name": "r²SCAN without spin–orbit coupling, with a core electron taken out of one atom in a supercell of 84 atoms, and the valence electrons relaxed (ΔSCF). Our own script subtracts the reference crystal's result", "program": "VASP 6.6.1, with our DFT code and pydefect 0.10.1 for a charged supercell's images", "known_error": "Our only tests on magnets were ten lines of Fe, Co, Ni, NiO, Co₃Sn₂S₂, CuBi₂O₄ and VN (to which r²SCAN gives moments), of which divalent Cu's lay 1.5 eV below the measured one, and the others from 0.7 below to 0.4 above, while in ionic oxides without moments most lines were about 1 eV too high."}, "notes": ["The spins were started in the crystal's antiferromagnetic order. The reference, IrO₂, is calculated with no moments allowed, so any shift includes what the moments themselves do.", "The hole leaves the supercell charged. The screening part includes a correction of +0.41 eV for its periodic images, with the electrons' permittivity of 4.4 to 4.7 that our DFT code gives in PBEsol.", "Counted from the valence band's top, as the known error's measurements of such crystals are too, a shift tells as much of that top as of the atom's charge. Counted from the Fermi level, as most spectra are, the line would lie higher by up to that top's real distance from the conduction band. The top is r²SCAN's, whose error differs between kinds of state, so a small shift between two crystals with unlike tops may be the functional's.", "The f states of Gd are treated as ordinary bands, without spin–orbit coupling or a correction for their correlation. If they lie at the valence band's top, the energy, which is counted from there, is less sure than usual.", "The sites of O are numbered as the structure lists them, and a value without a site is the mean over its atoms.", "A positive shift is a higher binding energy than the reference's. The initial-state part is from the level's depth in the ground state, and the screening part is positive where the hole is screened less well than in the reference. Satellites, vibrations and surfaces are left out.", "The level's depth is from the crystal's own cell, and the screening part from two runs of the supercell with the same settings, with the hole and without. There the hole's atom is a species of its own, and the others may have softer PAW files.", "The reference was calculated at its measured structure.", "The remaining notes are on the crystal's structure and ground state.", "The gap in r²SCAN is typically 20 to 30% too narrow, by our tests.", "r²SCAN can choose the wrong magnetic order, or give one to a crystal that really has none."], "values": {"binding_energy_from_the_valence_band_top_eV": 527.49, "binding_energy_shift_eV": -2.51, "initial_state_part_eV": -3.89, "screening_part_eV": 1.39, "binding_energy_from_the_valence_band_top_by_site_eV": {"O1": 527.44, "O2": 527.44, "O3": 527.64, "O4": 527.45}, "binding_energy_shift_by_site_eV": {"O1": -2.56, "O2": -2.56, "O3": -2.36, "O4": -2.55}, "initial_state_part_by_site_eV": {"O1": -4.02, "O2": -3.89, "O3": -3.74, "O4": -3.93}, "screening_part_by_site_eV": {"O1": 1.46, "O2": 1.33, "O3": 1.38, "O4": 1.38}, "counted_from": "the valence band's top", "reference_counted_from": "the Fermi level"}, "structure": {"cell": {"a": 10.13, "b": 3.47, "c": 12.055}, "sites": [["Sr", "4c", 0.2507, 0.25, 0.1487], ["Gd", "4c", 0.4177, 0.25, 0.3888], ["Gd", "4c", 0.4255, 0.25, 0.8876], ["O", "4c", 0.0094, 0.25, 0.284], ["O", "4c", 0.1302, 0.25, 0.5185], ["O", "4c", 0.2145, 0.25, 0.8195], ["O", "4c", 0.4274, 0.25, 0.5793]], "relaxed_in": "r²SCAN", "starting_structure": "a measured one from the Crystallography Open Database"}, "ground_state": {"method": "r²SCAN", "program": "our DFT code", "energy_above_hull_meV_per_atom": 0, "magnetic_order": "antiferromagnetic"}, "run_times": {"this_property": ["Our DFT code, PBEsol DFPT permittivity and Born charges with their ground state (28 atoms, 24 k-points, further k-points of its own for the field's response, spin-polarised): 97 s on 16 vCPUs (AMD EPYC).", "pydefect, image-charge correction: 1 s on 4 vCPUs (AMD EPYC).", "Its runs, timed or not, include those on its reference."]}}